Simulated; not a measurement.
{"formula": "Lu2Ti4O11", "space_group": "C2/c", "property": "point defect", "of": {"defect": "interstitial H"}, "method": {"name": "r²SCAN supercell at one k-point, searched from several starting structures in PBEsol, corrected for its size, and set against HSE06's band edges", "program": "VASP 6.6.1, with our DFT code for the band edges and the permittivity, and pydefect 0.10.1 for the correction"}, "notes": ["Charges from +1 to −1 were calculated, in a supercell of 102 atoms whose images lie 10.0 Å apart. There, at one mean-value k-point, away from Γ, VASP relaxed eleven defect structures with PBEsol, and then, with r²SCAN, the best at each charge that the defect held. A relaxation stops, often at its first step in the second functional, once it is predicted to gain under 4 meV more in the first or 8 meV in the second, and that gain is counted. One that runs out of steps may have up to 50 meV left. The size correction (after Kumagai and Oba) uses a static permittivity of 18 to 47 by axis.", "Only its likeliest places were calculated, so a lower one may have been missed. Only the nearest neighbours are listed, so longer bonds may be left out. In such a compound of Ti, HSE06's gap may be too wide as well as too narrow, and the levels' depths err with it. The edges' error also passes into the formation energies of charged states, and of those with a shallow or localised carrier.", "The remaining notes are on the crystal's structure and ground state.", "In a wide-gap oxide of Ti, V, Nb, Ta, Mo or W, the gap in r²SCAN is typically 0 to 15% below the measured edge of absorption, by our tests."], "values": {"host_band_gap_eV": 4.81, "stable_charges": [1, 0], "further_charges_may_be_stable": true, "transition_levels": [{"charges": "+1/0", "above_valence_band_eV": 3.94, "below_conduction_band_eV": 0.87, "kind": "electron localised at the defect"}], "formation_energy_with_fermi_level_at_valence_band_top_eV": {"+1": -2.6, "0": 1.34, "-1": 6.52}, "formation_energy_with_fermi_level_in_mid_gap_eV": -0.19, "growth_for_these_energies": {"favours_the_defect": "most", "chemical_potentials_from_elements_at_0_K_eV": {"H": -0.71}, "in_equilibrium_with": ["H₂ gas at 1000 K and 1 bar"]}, "unpaired_electrons": {"+1": 0, "0": 1}, "capture_of_a_carrier": {"charge_before": 0, "captures": "hole", "zero_phonon_line_eV": 3.93, "relaxation_energy_eV": 0.89, "mean_phonon_energy_meV": 76, "huang_rhys_factor": 11.7, "classical_barrier_to_nonradiative_capture_eV": 2.62, "emission_peak_if_radiative_eV": 3.05, "emission_width_at_300_K_eV": 0.64}}, "structure": {"cell": {"a": 13.235, "b": 4.991, "c": 12.79, "beta": 111.08}, "sites": [["Lu", "8f", 0.1883, -0.0021, 0.1156], ["Ti", "8f", 0.0319, 0.4815, 0.4031], ["Ti", "8f", 0.1118, 0.0161, 0.8236], ["O", "4e", 0, 0.6819, 0.25], ["O", "8f", 0.0427, 0.1607, 0.1681], ["O", "8f", 0.0763, 0.3504, 0.5551], ["O", "8f", 0.1275, 0.2024, 0.9545], ["O", "8f", 0.1641, 0.3103, 0.39], ["O", "8f", 0.2202, 0.1539, 0.7885]], "relaxed_in": "r²SCAN", "starting_structure": "a guess, made by putting other elements into another crystal's structure, and relaxing or resizing it with learned potentials"}, "ground_state": {"method": "r²SCAN", "program": "our DFT code", "energy_above_hull_meV_per_atom": 5, "magnetic_order": "none"}, "notes_on_the_results": {"notes": ["Aligned by the mean electrostatic potential, HSE06's valence-band top lies 0.70 eV below r²SCAN's, and its conduction-band bottom 0.59 eV above r²SCAN's, whose gap is 3.51 eV with the supercell's settings. Unless it is said below, a deep level stays put while those edges move, so its depth changes by that edge's shift.", "At the level (+1/0) the electron is localised on a single Ti (one with 6 O neighbours). Its energy is taken from the orbital that it fills, in the distorted cell with that orbital empty, since r²SCAN would spread it out, and moves with the conduction-band bottom from r²SCAN to HSE06. It isn't known whether the defect can turn negative, since no starting structure put a second electron into the first one's distortion.", "At a charge of +1, it has 1 O at 1.01 Å. At a charge of 0 the defect has the localised electron. 58% of its orbital is on one Ti, with 22% on another Ti nearby. The first Ti's 6 bonds to O, of 1.81 to 2.08 Å, change by between −0.02 and +0.08 Å.", "At a charge of −1 it or the atoms near it can rearrange, but the best such structure that was found misses being stable by 0.37 eV where it comes nearest: it has 1 Ti at 1.66 Å.", "At a charge of 0 the defect can capture a hole from the valence-band top, which frees 3.93 eV. The atoms then move, by 1.9 amu^½ Å in mass-weighted distance, and give 0.89 eV to phonons, so the emission peaks at 3.05 eV. Of that relaxation, 0.28 eV is the correction for the cell's size, mostly for the ions' polarisation beyond it. The motion and its forces are only those within the cell. By the forces that set off that motion, the phonons' mean energy is 76 meV, and so the Huang–Rhys factor is 12. That makes the band 0.61 eV wide at half its height in the cold, and 0.64 eV at 300 K. The two states' parabolas cross 2.6 eV up, which is the classical barrier to capture without light. Any error in HSE06's gap passes into these energies. Stiff modes rule the phonons' mean energy, so the Huang–Rhys factor is a lower bound. The hole is taken from its band's edge, though by this method it first traps itself in this crystal, by 0.67 eV, which would lower the zero-phonon line by as much. In our tests in GaN, this method's emission peaks were 0.15 to 0.9 eV too low.", "By this method an electron also traps itself in the perfect crystal, by 0.57 eV, so no more than the rest of its depth binds it to the defect.", "H₂ is taken as no richer than at 1000 K and 1 bar, and all else is at 0 K. Steam and hydrogen's other gaseous compounds are counted only as solids at 0 K, so in a crystal that hydrogen reduces easily the true formation energy is higher. With the Fermi level less than 2.60 eV above the valence-band top its energy is below zero, so it would form until it had pushed the Fermi level back."], "on_the_method": {"known_error": "This sort of defect wasn't checked systematically, but donors' levels deeper than 0.1 eV were 0.4 eV from measured ones on average, and anion vacancies' 0.6 eV; formation energies were 0.5 eV off for Schottky and Frenkel pairs, nearly all in halides, and a like calculation of neutral oxygen vacancies was 0.8 eV off."}}, "run_times": {"this_property": ["Our DFT code, r²SCAN single point (34 atoms, 30 k-points): 36 s on 4 vCPUs (Intel Xeon).", "Our DFT code, HSE06 single point with band energies (34 atoms, 25 k-points, bands at 5 k-points): 3.6 min on 16 vCPUs (AMD EPYC).", "Our DFT code, r²SCAN single point with band energies (34 atoms, 54 k-points, bands at 4 k-points): 7 s on 16 vCPUs (AMD EPYC).", "Our DFT code, r²SCAN DFPT Γ-point phonons, permittivity and Born charges with their ground state (34 atoms, 30 k-points, further k-points of its own for the field's response): 2.1 min on 16 vCPUs (AMD EPYC).", "pydefect, finite-size charge corrections, 18 runs: 2 to 4 s each on 4 vCPUs (AMD EPYC), summing to 47 s.", "Its runs, timed or not, include those on the perfect crystal, and any on an element, but not those behind its hull of competing phases."]}}